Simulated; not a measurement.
{"property": "adsorption energy beyond DFT", "adsorbate": "HCl", "adsorbate_name": "hydrogen chloride", "adsorbate_formula": "HCl", "surface": "a free monolayer of WSe₂", "series": ["Adsorption of the hydrides of Si, P, S and Cl on a free monolayer of WSe₂, changing the element", "Adsorption of the hydrogen halides on a free monolayer of WSe₂, changing the halogen", "Adsorption of chlorinating gases on a free monolayer of WSe₂, changing the gas", "Adsorption of HCl on layered materials, changing the material"], "definition": "The energy of the slab with one adsorbate, less those of the relaxed clean slab and the free adsorbate, so that a negative one means binding. It has no zero-point, thermal or spin–orbit term.", "slab": "The sheet has the bulk crystal's lattice, and one atom is held so that it can't drift. Its cell has 32 Se and 16 W, and one adsorbate on one side, which is 0.66 per nm².", "structures": "A value beyond DFT is from single points on r²SCAN+rVV10's lattice and structures, and not at its own minimum. The structure with the adsorbate is the lowest found in which it stays whole, from poses that learned potentials proposed. No atom of it is within bonding distance of the surface. It donates 1 hydrogen bond.", "methods": {"RPA": "Exact exchange and the RPA's correlation on PBEsol's orbitals, with PAW, cutoffs of 570 eV for the orbitals and 200 eV for the response, and the DFT code's own corrections for that cutoff and for the mesh. It takes the whole slab, without spin, in a cell 18 Å high, with the k-point (0.5, 0.5), and the free adsorbate in a box. rSE adds renormalised single excitations.", "the functionals": "Plane-wave PAW DFT, with a dipole correction and Gaussian smearing of 0.01 eV, extrapolated to none. r²SCAN+rVV10 relaxed the slabs at a cutoff of 570 eV with a shifted 2×2 mesh. rev-vdW-DF2, RPBE-D3, HSE06-D3 and ωB97M-V are self-consistent single points on those structures, at 510 eV (570 for ωB97M-V). D3 is the dftd3 library's, with zero damping for RPBE and Becke–Johnson damping for HSE06. The free adsorbate is in a box, at Γ. The DFT code's cutoffs are the middle of a smooth edge, and its single points have its search for lower electronic states. The slab's runs have no spin, and that with the adsorbate was tested for a magnetic state."}, "known_errors": {"beyond DFT": "This sort of face and adsorbate is unchecked against measurements. In 76 adsorptions on covalent faces, mostly weak ones (with a median of 0.4 eV), correcting a cluster to CCSD(T) moved RPA+rSE by 0.03 eV (6%) on average, and the RPA alone lay 0.09 eV (17%) from the result. In tests of convergence alone, a finer mesh or a higher response cutoff moved the RPA by 0.01 eV (1%) on average.", "the functionals": "Against 9 measured energies of hydrocarbons, N₂ and CO on graphite or graphene, r²SCAN+rVV10 passed our check. It missed them by 0.01 eV on average (3% of their mean), and changes between like cases by 0.02 eV (7%). The other methods' errors in the energies were 6% in rev-vdW-DF2 and 6% in RPBE-D3. None of those adsorbates had Cl, so this case counts as unchecked. In 76 adsorptions of molecules on silicon and, less often, its oxide and nitride, mostly weak ones, the mean differences from our values corrected to CCSD(T) were 8% (0.05 eV) for r²SCAN+rVV10, 10% for rev-vdW-DF2, 12% for ωB97M-V, 15% for RPBE-D3 and 17% for HSE06-D3. In 70 random cases, two searches that were at least as thorough as this one differed by over 0.05 eV in five (by up to 1.2 eV, or about 50%), and in a sixth only one of them found a minimum with the molecule whole. So a lower structure is missed in a few per cent or more. In 25 cases, 1.3 to 2 times the area moved the energy by 0.02 eV on average (1%), and 0.19 at most. In 27 cases on nine crystalline faces, a slab half as thick again moved it by 0.01 eV on average (1%) and 0.08 at most, but on rutile TiO₂(110) the thickness moved it by up to 0.3 eV (12%)."}, "adsorption_energy_eV": {"RPA+rSE": -0.14, "RPA": -0.1, "r²SCAN+rVV10": -0.16, "rev-vdW-DF2": -0.16, "RPBE-D3": -0.2, "HSE06-D3": -0.25, "ωB97M-V": -0.16}, "agreement": "All the methods agree on the sign.", "parts_of_RPA+rSE_eV": {"without_correlation": 0.19, "RPA_correlation": -0.29, "single_excitations": -0.04}, "structure": {"about": "In Å, from the slab's nearest atom, with z along the outward normal.", "cell_ang": [[13.2, 0.0, 0.0], [-6.6, 11.431, 0.0], [0.0, 0.0, 20.0]], "adsorbate": ["Cl -1.49 0.86 3.41", "H -0.82 0.47 2.38"], "nearest_atoms_of_the_slab": ["Se 0.00 0.00 0.00", "Se -3.30 0.00 0.01", "Se -1.65 2.86 0.01", "W -1.66 0.96 -1.65", "Se -1.65 -2.86 0.01", "Se 1.65 2.86 0.01", "W 0.00 -1.91 -1.65", "W 1.65 0.96 -1.66", "Se 1.65 -2.86 0.01", "Se 3.30 0.00 0.01"]}, "run_times": ["the RPA on PBEsol's orbitals, in the DFT code, 3 runs (2 to 50 atoms): 21 to 46 s each on one H200."]}